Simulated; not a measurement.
{"formula": "Sc2S3", "space_group": "R-3", "property": "refractive index and optical absorption", "method": {"name": "r²SCAN by independent particles, moved to HSE06's gap, without excitons, local fields, phonons or spin–orbit coupling", "program": "dft", "known_error": "In our tests on 54 crystals with direct gaps over 1.2 eV, it missed the refractive index measured below the gap by 3% on average, while Abbe numbers were about a quarter too high, and absorption near the edge was often only half the measured."}, "notes": ["The onsets share the error of HSE06's gap. In our tests on 150 semiconductors to which it gave 1 to 4 eV, HSE06 missed the measured gap by 0.3 eV on average, and was up to about 1 eV too narrow in ionic ones.", "The remaining notes are on the crystal's structure and ground state.", "The gap in r²SCAN is typically 20 to 30% too narrow, by our tests."], "caution": "Some of these results are doubtful; see the notes after them.", "values": {"refractive_index_at_long_wavelengths": 2.56, "electronic_permittivity": 6.58, "refractive_index_at_589_nm": 2.8, "refractive_index_at_589_nm_by_polarisation": {"across c": 2.81, "along c": 2.77}, "birefringence_at_long_wavelengths": 0.047, "birefringence_at_589_nm": 0.045, "abbe_number": null, "onset_of_direct_absorption_at_1_per_μm_eV": 2.92, "onset_above_band_gap_eV": 0.48, "onset_of_direct_absorption_at_10_per_μm_eV": 3.1, "direct_absorption_at_589_nm_per_μm": 0, "efficiency_of_an_ideal_solar_cell_0.5_μm_thick_by_direct_absorption_percent": 4.8}, "structure": {"cell": {"a": 6.425, "c": 18.255}, "sites": [["Sc", "3a", 0, 0, 0], ["Sc", "3b", 0, 0, 0.5], ["Sc", "6c", 0, 0, 0.1816], ["S", "18f", 0.0121, 0.3202, 0.0884]], "relaxed_in": "r²SCAN", "starting_structure": "a calculated one from the Alexandria database"}, "ground_state": {"method": "r²SCAN", "program": "dft", "energy_above_hull_meV_per_atom": 22, "magnetic_order": "none"}, "notes_on_the_results": {"notes": ["Every transition is moved up by 0.72 eV, which makes the least direct gap 2.83 eV, as in HSE06. The band gap in HSE06 is 2.44 eV, and without phonons nothing is absorbed between the two.", "The transition across r²SCAN's least direct gap, at Γ, is weak: its Kane energy 2|p|²/m is 0.82 eV, as a mean over polarisations (1.2 across c and 0.00 along c). That is summed over the 2 transitions within about 0.03 eV of the lowest. The first transition at that point whose mean Kane energy is 1 eV or more lies 0.13 eV higher.", "The polarisations' onsets lie close together: their spread, from where one reaches 1 per μm to where all do, is 0.06 eV.", "Up to 10 eV, the mean ε₂, smoothed, has peaks of 8.7 at 3.8 eV, 7.6 at 5.3 eV and 8.5 at 6.3 eV.", "The mean index rises by 0.2419 from 656 to 486 nm, for an Abbe number of 7.4, which doesn't count, since with phonons the crystal would absorb some of that light across its indirect gap.", "Sunlight (AM1.5G) offers 6.9 mA/cm² above the band gap of 2.44 eV, of which a film 500 nm thick on a mirror, with no reflection at its front, absorbs 2.4 by direct transitions. With only the radiative loss of a perfect absorber with that gap, a film's efficiency would be 4.8%. With so indirect a gap a real film also absorbs with a phonon's help, as silicon does, and could be far more efficient.", "The remaining notes are on the crystal's structure and ground state.", "The crystal lies 22 meV per atom above another structure of this formula, one from the Materials Project in space group Fddd."]}, "run_times": {"this_property": ["HSE06 single point with band energies (10 atoms, 50 k-points, bands at 3 k-points): 17 s on 16 vCPUs (AMD EPYC).", "r²SCAN single point with independent-particle optics, 2 runs (10 atoms, 98 k-points): 11 s (1 k-point for the optics, 37 empty bands) and 4.5 min (62 empty bands) on 4 vCPUs (AMD EPYC).", "Together these used 23 vCPU-minutes."]}}